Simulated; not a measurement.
{"formula": "Rb2Mg5As4", "space_group": "Cmcm", "property": "point defect", "of": {"defect": "interstitial Mg"}, "method": {"name": "HSE06 supercell at one k-point, with the atoms held where r²SCAN+rVV10 left them after a search in PBEsol, and corrected for its size", "program": "VASP 6.6.1, with our DFT code for the band gap and the permittivities, and pydefect 0.10.1 for the correction"}, "notes": ["Charges from +2 to −2 were calculated, in a supercell of 66 atoms whose images lie 12.2 Å apart. There, at one mean-value k-point, away from Γ, VASP relaxed 14 defect structures with PBEsol, and then, with r²SCAN+rVV10, the best at each charge that the defect held. A relaxation stops, often at its first step in the second functional, once it is predicted to gain under 4 meV more in the first or 8 meV in the second, and that gain is counted. One that runs out of steps may have up to 50 meV left. The size correction (after Kumagai and Oba) uses a static permittivity of 11.1 to 12.8 by axis.", "Each charge's spin was chosen at a k-point that splits degenerate levels, and in PBEsol unless another came close there, so a higher one may be the true one. Only its likeliest places were calculated, so a lower one may have been missed. Only the nearest neighbours are listed, so longer bonds may be left out.", "The remaining notes are on the crystal's structure and ground state.", "The gap in r²SCAN+rVV10 is typically 20 to 30% too narrow, by our tests."], "structure": {"cell": {"a": 12.218, "b": 7.332, "c": 12.309}, "sites": [["Rb", "8e", 0.2123, 0, 0], ["Mg", "4c", 0, 0.0061, 0.25], ["Mg", "8f", 0, 0.3588, 0.6093], ["Mg", "8g", 0.1441, 0.3741, 0.25], ["As", "8f", 0, 0.2726, 0.0964], ["As", "8g", 0.1567, 0.7452, 0.25]], "relaxed_in": "r²SCAN+rVV10", "starting_structure": "a guess, made by putting other elements into another crystal's structure, and relaxing or resizing it with learned potentials"}, "values": {"host_band_gap_eV": 2.1, "stable_charges": null, "transition_levels": [{"charges": "+2/+1", "above_valence_band_eV": null, "below_conduction_band_eV": null}, {"charges": "+1/0", "above_valence_band_eV": null, "below_conduction_band_eV": null}]}, "ground_state": {"method": "r²SCAN+rVV10", "program": "our DFT code", "energy_above_hull_meV_per_atom": 0, "magnetic_order": "none"}, "notes_on_the_results": {"notes": ["VASP then ran HSE06 on three of the defect's structures and on the perfect cell, with the atoms held. Those are the states that were stable in r²SCAN or might become so, and the hybrid hasn't tested any other charge. The valence-band top is the perfect cell's highest level, moved by r²SCAN's step from its k-point to the true top, and the gap of 2.1 eV is HSE06's by our DFT code.", "As the Fermi level rises through the gap, the defect's charge seems to go from +2 to +1, then 0. (+2/+1) isn't settled: at a charge of +1, the search for a trapped electron found only one that has at most a quarter of its orbital on any one atom, and whose depth this method can't give. Whatever that state's energy, the charges +2 and 0 cross 2.06 eV above the valence-band top and 0.05 eV below the conduction-band bottom. (+1/0) isn't settled: at a charge of +1, the search for a trapped electron found only one that has at most a quarter of its orbital on any one atom, and whose depth this method can't give. The charge of 0 may not be stable at all, since the state at a charge of +1 may lie lower. No negative state was found to be stable in the gap (though the crossing (0/−1) lies only 0.35 eV inside the conduction band).", "Counting from the valence-band top, the study from r²SCAN+rVV10's energies, in the same gap, has (+2/0) unsettled at 2.00 eV. Not all of that study's levels are settled.", "At a charge of +2, it has 4 As at 2.50 to 2.81 Å and 2 Mg at 2.67 to 2.91 Å, and one Mg atom has moved 1.3 Å away from it. At a charge of 0, with two unpaired electrons and 52% of the atoms' spin on three Mg and three As, it has 4 As at 2.53 to 2.95 Å and 2 Mg at 2.74 Å, and one Mg atom has moved 1.3 Å away from it."], "on_the_method": {"known_error": "This sort of defect wasn't checked systematically, but donors' levels deeper than 0.1 eV were 0.3 eV from measured ones on average, and anion vacancies' 0.5 eV."}}, "run_times": {"this_property": ["Our DFT code, r²SCAN single point (22 atoms, 16 k-points): 16 s on 4 vCPUs (Intel Xeon).", "Our DFT code, r²SCAN single point (22 atoms, 81 k-points): 9 s on 16 vCPUs (AMD EPYC).", "Our DFT code, r²SCAN single point with band energies, 2 runs (22 atoms, 16 k-points): 6 s (bands at 17 k-points) and 18 s (bands at 43 k-points) on 16 vCPUs.", "Our DFT code, r²SCAN single point with band energies, 2 runs (22 atoms): 28 s (16 k-points, bands at 8 k-points) and 37 s (32 k-points, bands at 4 k-points) on 4 vCPUs (Intel Xeon).", "Our DFT code, HSE06 single point with band energies (22 atoms, 24 k-points, bands at 1 k-point): 1.9 min on 32 vCPUs (Intel Xeon).", "Our DFT code, r²SCAN DFPT Γ-point phonons, permittivity and Born charges with their ground state (22 atoms, 32 k-points, further k-points of its own for the field's response): 2.5 min on 16 vCPUs (AMD EPYC).", "pydefect, finite-size charge corrections, 21 runs: 2 to 3 s each on 4 vCPUs, summing to 47 s.", "Its runs, timed or not, include those on the perfect crystal, and the semilocal search for the defect's structures."]}}